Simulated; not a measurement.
{"property": "core-level binding energies and their shifts (XPS)", "surface": "bare Ta(110)", "species": "Si2H6 (disilane), after a reaction on the surface. It is split into H2Si2 (bonded to the surface's Ta) and 4 × H (bonded to the surface's Ta). Within the adsorbate 4 Si–H bonds opened.", "structure_from": "r²SCAN+rVV10 in our DFT code relaxed it, after a search with a learned potential. That search was for the whole adsorbate and met this product on the way, so other products may lie lower, and the barrier to it wasn't calculated. In that functional it lies at -7.57 eV from the clean slab and the free adsorbate.", "series": ["Core levels of the products of the adsorption of Si2H6 on the close-packed faces of bare metals, changing the metal"], "slab": "The slab was cut from the bulk crystal, with 4 atomic layers. The lowest 2 are held at the bulk's places. Here its cell has 64 Ta, 2 Si and 6 H in all, on 1.23 nm², which makes 0.81 of the added species per nm².", "definition": "A binding energy is the energy that takes one electron out of that atom's core shell, with the other electrons relaxed and the nuclei held, as in the main line of an X-ray photoelectron spectrum (XPS). It counts from the Fermi level. For a shift from a gas, the clean face's work function is added. A shift is this line less the other, so that a positive one is a higher binding energy. Its initial-state part is the change in the depth of the shell's Kohn–Sham level without a hole, and its final-state part is the rest, which is negative where the hole is better screened. Satellites, multiplets and vibrations are left out.", "method": "Plane-wave PAW DFT in VASP 6.6.1, in r²SCAN, RPBE and PBEsol, all on that one structure, with a cutoff of 450 eV, real-space projectors, Gaussian smearing of 0.15 eV, a shifted 3×3 mesh, and the Coulomb kernel cut off across the vacuum. The PAW files are Ta_pv, Si_GW and H. Each energy is the difference of two self-consistent total energies, with and without the hole (ΔSCF). The hole is spherical and has no spin, and the rest of the core is frozen. The runs have no spin. The electron goes to the Fermi level. Our own classical correction, for a charge and its mirror image with the calculated dipole, takes out the repulsion of the hole's periodic images. Charges are Bader's, from critic2, and count the hole's own. They're only a rough guide to a shift, since a hole makes its atom's basin swell, and the border between two atoms of one element moves easily. So a species' gain of Bader electrons overstates what the hole draws from the slab, most of all where its atom is bonded to the surface. A bond here is a distance within about 0.4 Å of the sum of two covalent radii. For H that is 0.3 Å, so a line's fragment may be named without an H that bridges to the surface.", "scale": "The calculation gives only differences, so each functional is made to match one measured line of each element, which no shift depends on: Si 2p3/2 at 107.1 eV in SiH4 gas (our estimate from the 107.3 eV that Ozaki et al., 2016 give for Si 2p, which we take for the doublet's centre); Ta 4f7/2 at 21.6 eV from the Fermi level in tantalum (as given by the X-Ray Data Booklet).", "known_errors": "Our lab check was on faces of metals, clean and with atoms or small molecules. r²SCAN missed 19 measured shifts of the substrate's own top atoms by 0.07 eV on average, or 20% of their mean size (RPBE by 0.06 eV and PBEsol by 0.06 eV), and by 0.1 at most, and had the right sign in 15 of the 15 of 0.2 eV or more. It missed 34 binding energies by 0.20 eV on average, or 0.05% (RPBE by 0.26 eV and PBEsol by 0.27 eV), and by 0.7 at most. In a change of those from one species or surface to another it missed by 0.29 eV, or 23% of the changes' mean size. That met our own marks. It had no case like this one, with such a species on this sort of substrate, so these values' errors may be larger. On the molecules by which we chose the PAW files, r²SCAN's shifts differed on average from those of all-electron PySCF, whose whole core relaxes, by 0.18 eV for Si (7%; 6 molecules; 0.11 eV in the final-state part alone) and 0.19 eV for Ta (6%; 3 molecules; 0.07 eV in the final-state part alone). In tests on Al, Cu or Ru, a line moved by 0.02 eV on average and 0.07 at most with the holes twice as far apart, at the same coverage (6 holes, in PBEsol); by 0.01 eV on average and 0.02 at most with a finer k-mesh (6 holes, in PBEsol); by 0.04 eV on average and 0.14 at most with a cutoff of 600 eV and exact projectors (6 holes, in r²SCAN). At the top of a tall species the holes' distance moved one by 0.11 eV. No thicker slab of a metal was tested. No shift of a surface species from a free molecule was checked against measurements, and such a one also has the error of the face's vacuum level. The lines are for this coverage, and include the field of the species in the other cells. In three PBEsol tests outside metals, a quarter of the coverage moved a line by 0.14 to 0.37 eV, or 14 to 27% of the species' change to the vacuum level. A line also depends on its structure: bonds 0.02 Å shorter moved one molecule's Hf 4f by 0.22 eV.", "substrate": {"about": "Its own lines are of a hole in a supercell of 64 atoms of the bulk crystal, at the slab's calculated lattice. The scales' crystals have lattices of their own, so even a pure metal's line can differ a little from the one that sets its scale.", "binding_energy_eV": {"Ta 4f7/2": {"r²SCAN": 21.57, "RPBE": 21.57, "PBEsol": 21.57}}, "clean_face's_work_function_eV": {"r²SCAN": 4.89, "RPBE": 4.66, "PBEsol": 4.88}, "work_function_with_the_species_in_r²SCAN_eV": 4.76}, "lines": [{"line": "Si 2p3/2", "atom": "Si1", "which_is": "Si in H2Si2, bonded to H and Si, and to 4 Ta of the surface", "atoms_like_it_with_itself": 2, "bond_lengths_ang": {"H": [1.49], "Si": [2.58], "surface Ta": [2.53, 2.57, 2.74, 3.08]}, "height_over_the_clean_face's_outermost_heavy_atom_ang": 1.9, "binding_energy_eV": {"r²SCAN": 98.69, "RPBE": 98.8, "PBEsol": 98.91}, "shifts": [{"from": "free Si2H6's Si bonded to 3 H and Si", "eV": {"r²SCAN": -3.0, "RPBE": -3.11, "PBEsol": -2.83}, "initial-state_part_in_r²SCAN_eV": 0.45, "final-state_part_in_r²SCAN_eV": -3.45}], "in_r²SCAN": {"bader_charge_without_and_with_the_hole_e": [0.08, -0.57], "species'_gain_of_bader_electrons_with_the_hole": 1.17, "correction_for_the_hole's_images_already_included_eV": 0.0}}, {"line": "Ta 4f7/2", "atom": "Ta2", "which_is": "surface Ta bonded to 2 H and 10 Ta, and to 2 Si of the species", "atoms_like_it_with_itself": 1, "bond_lengths_ang": {"H": [1.99, 2.01], "Ta": "2.81 to 3.62", "species Si": [2.57, 2.81]}, "height_over_the_clean_face's_outermost_heavy_atom_ang": 0.1, "binding_energy_eV": {"r²SCAN": 22.11, "RPBE": 22.07, "PBEsol": 22.05}, "shifts": [{"from": "the substrate's own line", "eV": {"r²SCAN": 0.54, "RPBE": 0.51, "PBEsol": 0.48}, "initial-state_part_in_r²SCAN_eV": 0.49, "final-state_part_in_r²SCAN_eV": 0.05}], "in_r²SCAN": {"bader_charge_without_and_with_the_hole_e": [0.54, -0.21], "correction_for_the_hole's_images_already_included_eV": 0.0}}, {"line": "Ta 4f7/2", "atom": "Ta3", "which_is": "surface Ta bonded to H and 10 Ta", "atoms_like_it_with_itself": 5, "bond_lengths_ang": {"H": [1.98], "Ta": "2.75 to 3.26"}, "height_over_the_clean_face's_outermost_heavy_atom_ang": 0.0, "binding_energy_eV": {"r²SCAN": 21.9, "RPBE": 21.87, "PBEsol": 21.87}, "shifts": [{"from": "the substrate's own line", "eV": {"r²SCAN": 0.34, "RPBE": 0.31, "PBEsol": 0.3}, "initial-state_part_in_r²SCAN_eV": 0.43, "final-state_part_in_r²SCAN_eV": -0.09}], "in_r²SCAN": {"bader_charge_without_and_with_the_hole_e": [0.1, -0.61], "range_of_the_like_atoms'_initial-state_shifts_from_this_one_eV": [-0.14, 0.13], "correction_for_the_hole's_images_already_included_eV": 0.0}}, {"line": "Ta 4f7/2", "atom": "Ta4", "which_is": "surface Ta bonded to H and 10 Ta, and to 2 Si of the species", "atoms_like_it_with_itself": 1, "bond_lengths_ang": {"H": [2.0], "Ta": "2.77 to 3.61", "species Si": [2.54, 2.74]}, "height_over_the_clean_face's_outermost_heavy_atom_ang": 0.1, "binding_energy_eV": {"r²SCAN": 21.95, "RPBE": 21.92, "PBEsol": 21.91}, "shifts": [{"from": "the substrate's own line", "eV": {"r²SCAN": 0.38, "RPBE": 0.36, "PBEsol": 0.34}, "initial-state_part_in_r²SCAN_eV": 0.35, "final-state_part_in_r²SCAN_eV": 0.03}], "in_r²SCAN": {"bader_charge_without_and_with_the_hole_e": [0.39, -0.4], "correction_for_the_hole's_images_already_included_eV": 0.0}}, {"line": "Ta 4f7/2", "atom": "Ta5", "which_is": "surface Ta bonded to H and 10 Ta, and to Si of the species", "atoms_like_it_with_itself": 2, "bond_lengths_ang": {"H": [2.0], "Ta": "2.77 to 3.61", "species Si": [2.54]}, "height_over_the_clean_face's_outermost_heavy_atom_ang": 0.1, "binding_energy_eV": {"r²SCAN": 21.84, "RPBE": 21.82, "PBEsol": 21.82}, "shifts": [{"from": "the substrate's own line", "eV": {"r²SCAN": 0.27, "RPBE": 0.26, "PBEsol": 0.25}, "initial-state_part_in_r²SCAN_eV": 0.25, "final-state_part_in_r²SCAN_eV": 0.02}], "in_r²SCAN": {"bader_charge_without_and_with_the_hole_e": [0.19, -0.57], "correction_for_the_hole's_images_already_included_eV": 0.0}}, {"line": "Ta 4f7/2", "atom": "Ta6", "which_is": "surface Ta bonded to H and 10 Ta, and to Si of the species", "atoms_like_it_with_itself": 2, "bond_lengths_ang": {"H": [2.05], "Ta": "2.85 to 3.37", "species Si": [2.93]}, "height_over_the_clean_face's_outermost_heavy_atom_ang": 0.1, "binding_energy_eV": {"r²SCAN": 22.16, "RPBE": 22.12, "PBEsol": 22.12}, "shifts": [{"from": "the substrate's own line", "eV": {"r²SCAN": 0.59, "RPBE": 0.55, "PBEsol": 0.55}, "initial-state_part_in_r²SCAN_eV": 0.68, "final-state_part_in_r²SCAN_eV": -0.09}], "in_r²SCAN": {"bader_charge_without_and_with_the_hole_e": [0.22, -0.49], "range_of_the_like_atoms'_initial-state_shifts_from_this_one_eV": [0.0, 0.11], "correction_for_the_hole's_images_already_included_eV": 0.0}}], "agreement_of_the_functionals": {"shifts_whose_sign_they_agree_on": 6, "shifts_whose_sign_they_disagree_on": 0, "their_mean_span": "0.08 eV, or 9% of the shifts' mean size"}, "clean_face's_top_atoms'_binding_energies_in_r²SCAN_eV": ["Ta bonded to 10 Ta, 0.0 Å deep: 21.91", "Ta bonded to 14 Ta, 2.2 Å deep: 21.58"], "structure": {"about": "In Å, with z along the outward normal. The atoms with lines are numbered, and the rest of the species and the slab's nearest atoms follow.", "cell_ang": [[11.41, 0.0, 0.0], [-3.803, 10.757, 0.0], [0.0, 0.0, 21.0]], "atoms": ["Si1 0.00 0.00 0.00", "Ta2 -0.85 -1.70 -1.73", "Ta3 -2.68 -4.35 -1.90", "Ta4 -1.64 1.29 -1.78", "Ta5 -3.70 -1.67 -1.82", "Ta6 -4.47 1.10 -1.77", "Si -2.57 -0.28 -0.02", "H -2.66 -0.34 1.47", "H 0.11 -0.05 1.49", "H -2.32 -2.74 -0.82", "H 0.60 -2.67 -0.80", "H -3.08 2.26 -0.80", "Ta 1.25 1.24 -1.82", "Ta -3.62 -5.62 -4.15", "Ta -0.75 2.48 -4.13", "Ta -4.56 -2.91 -4.14", "Ta -1.74 -6.96 -1.87", "Ta -2.70 3.86 -1.89", "Ta -1.70 -2.93 -4.12", "Ta -6.51 -1.59 -1.85", "Ta 0.23 -4.31 -1.88", "Ta -5.52 -4.26 -1.88", "Ta -3.62 2.46 -4.12", "Ta 2.00 -1.54 -1.77", "Ta -2.66 -0.22 -4.07", "Ta -7.34 1.11 -1.86", "Ta -5.50 -0.22 -4.10", "Ta 0.19 -0.23 -4.09", "Ta 0.16 3.88 -1.88", "Ta -0.77 -5.62 -4.12", "Ta -4.55 -6.95 -1.85", "Ta 1.15 -2.90 -4.10", "Ta -6.45 2.45 -4.12"]}, "run_times": ["the ground state of a slab in VASP, in PBEsol and then RPBE and then r²SCAN (72 atoms): 2,539 s on 16 vCPUs (AMD EPYC).", "a core hole of a slab in VASP, in PBEsol and then RPBE and then r²SCAN, 6 runs (72 atoms): 1,650 to 2,814 s each on 16 vCPUs (AMD EPYC, Intel Xeon)."]}